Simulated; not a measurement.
{"formula": "Bi2CuF11", "space_group": "P-1", "property": "relaxed structure and formation energy", "method": {"name": "r²SCAN", "program": "dft", "known_error": "On oxides and halides in our tests, it missed measured formation enthalpies by 0.07 eV per atom and volumes by 1% on average. Its competing phases and elements may have used any of our builds. Put on one zero, their energies agreed within 0.13 meV per atom in nine of ten, but about one magnetic run in fifty ended in another state."}, "notes": ["A learned potential took the relaxation's first steps, and DFT finished it. No distortion of lower symmetry was looked for, except any that an order of spins or orbitals brings, so the crystal may be unstable against one.", "The values with spin–orbit coupling rest on a further run, with no atom moved and the spins started along c. All the others leave it out. In our tests on four compounds of Pb, formation energies lay 0.12 eV per atom below measured enthalpies on average without the coupling, and 0.03 below with it.", "The hull is built from a list of measured and predicted phases of these elements, in the same method. Most of those were relaxed by a learned potential and then loosely by DFT, which in a few left the potential's cell as it was.", "In our tests the cohesive energies of 22 transition metals missed by 0.4 eV per atom on average, and a compound carries its elements' errors in proportion.", "Without spin–orbit coupling, which lowers free atoms of Tl, Pb, Bi and Po, the cohesive energy is too high.", "The states at the Fermi level are averaged over about 0.1 eV.", "A label such as Bi1 counts that element's sites, in the structure's order.", "The formation energy is relative to rhombohedral Bi, fcc Cu and F₂ molecules.", "Our list of phases has no other structure of this formula, so none was compared.", "Without a U, r²SCAN can turn an insulating oxide or halide with moments into a metal.", "r²SCAN can give a metal moments that are too large, or that the real one lacks, and can choose the wrong order."], "caution": "Some of these results are doubtful; see the notes after them.", "structure": {"cell": {"a": 7.798, "b": 7.837, "c": 8.358, "alpha": 105.03, "beta": 105.99, "gamma": 114.4}, "sites": [["Bi", "2i", 0.1109, 0.3904, 0.6978], ["Bi", "2i", 0.307, 0.0862, 0.1931], ["Cu", "2i", 0.3987, 0.6482, 0.2477], ["F", "1a", 0, 0, 0], ["F", "1g", 0, 0.5, 0.5], ["F", "2i", 0.0312, 0.1765, 0.4556], ["F", "2i", 0.0579, 0.8642, 0.2494], ["F", "2i", 0.145, 0.5888, 0.2787], ["F", "2i", 0.2354, 0.5529, 0.9865], ["F", "2i", 0.292, 0.9413, 0.9466], ["F", "2i", 0.3148, 0.3761, 0.213], ["F", "2i", 0.3538, 0.3254, 0.7887], ["F", "2i", 0.368, 0.6701, 0.7439], ["F", "2i", 0.4483, 0.2531, 0.4966], ["F", "2i", 0.4572, 0.9171, 0.2795]], "relaxed_in": "r²SCAN", "before_relaxation": {"source": "a calculated one from the Alexandria database", "space_group": "Ibam", "cell": {"a": 8.368, "b": 10.236, "c": 10.426}, "sites": [["Bi", "8j", 0.0869, 0.2976, 0], ["Cu", "4a", 0, 0, 0.25], ["F", "4d", 0.5, 0, 0], ["F", "8j", 0.1779, 0.6987, 0], ["F", "16k", 0.0276, 0.1279, 0.1266], ["F", "16k", 0.1824, 0.3738, 0.1663]]}}, "values": {"formation_energy_eV_per_atom": -1.987, "energy_above_hull_meV_per_atom": 66, "cohesive_energy_eV_per_atom": 3.28, "band_gap_eV": 0.0, "states_at_fermi_level_per_eV_per_atom": 0.14, "unenhanced_sommerfeld_coefficient_mJ_per_K2_per_mol_of_atoms": 0.33, "density_g_per_cm3": 5.67, "volume_Å3_per_atom": 14.45, "magnetic_order": "ferromagnetic", "kind_of_order_is_decided_in_this_method": false, "net_moment_μB_per_formula_unit": 1.02, "formation_energy_with_spin_orbit_eV_per_atom": -1.906, "band_gap_with_spin_orbit_eV": 0.0, "states_at_fermi_level_with_spin_orbit_per_eV_per_atom": 0.14, "dimensions_of_bonding": 3, "is_polar": false, "nearest_neighbours_Å": {"Cu–F": 1.87, "Bi–F": 2.0}, "neighbours": {"Bi1": "7 F at 2.00 to 2.19 Å", "Bi2": "7 F at 2.02 to 2.27 Å", "Cu": "6 F at 1.87 to 1.97 Å [CuF₆ octahedron, angles 85 to 97°]", "F1, F2, F4 and F10": "2 Bi at 2.12 to 2.27 Å (160 to 180° apart)", "F3 and F7": "1 Bi at 2.00 to 2.02 Å", "F5, F6, F8, F9, F11 and F12": "1 Cu at 1.87 to 1.97 Å and 1 Bi at 2.12 to 2.23 Å (Cu–F–Bi 140 to 165°)"}, "shortest_distances_of_other_pairs_Å": {"Bi–Cu": 3.87}, "lowest_mixture_of_other_formulas": [{"formula": "BiF5", "space_group": "I4/m", "share_of_atoms": 0.429, "formation_energy_eV_per_atom": -1.941, "structure_is_from": "the Materials Project"}, {"formula": "BiF3", "space_group": "Pnma", "share_of_atoms": 0.286, "formation_energy_eV_per_atom": -2.612, "structure_is_from": "the Materials Project"}, {"formula": "CuF3", "space_group": "R-3c", "share_of_atoms": 0.286, "formation_energy_eV_per_atom": -1.662, "structure_is_from": "our own calculations"}], "energy_above_that_mixture_meV_per_atom": 66}, "notes_on_the_results": {"notes": ["The crystal's relaxation began in space group Ibam with 28 atoms in the primitive cell, and didn't keep that symmetry.", "Through its 7 F, each Bi shares corners with 3 Bi and 3 Cu. Through its 6 F, Cu shares corners with 6 Bi.", "The magnetic order is undecided, since the lowest states are too close to rank with confidence."]}, "run_times": {"relaxation_and_ground_state": ["The learned potential PET-MAD, first guess at the structure, which DFT may not use (28 atoms): 15 s on 4 vCPUs (AMD EPYC).", "r²SCAN single point, 2 runs (28 atoms): 19 s (4×4×4 k-mesh, light settings) and 31 s (3×3×3 k-mesh, spin-polarised) on 4 vCPUs.", "r²SCAN single point, 28 runs (spin-polarised): from 9 s (28 atoms, 72 k-points, light settings) to 3.1 min (112 atoms, 64 k-points) on 16 vCPUs, summing to 20 min.", "r²SCAN relaxation, 6 runs (spin-polarised): from 35 s (56 atoms, 48 k-points, 2 steps) to 3.6 min (56 atoms, 48 k-points, 17 steps) on 16 vCPUs, summing to 10 min.", "r²SCAN single point with band energies (28 atoms, 252 k-points, bands at 322 k-points, spin-polarised): 2.0 min on 16 vCPUs (AMD EPYC).", "r²SCAN single point with density of states (28 atoms, 4×4×4 k-mesh, 8×8×8 k-mesh for the density of states, spin-polarised): 2.0 min on 16 vCPUs (Intel Xeon).", "r²SCAN+SOC single point with density of states (28 atoms, 4×4×4 k-mesh, 8×8×8 k-mesh for the density of states): 4.4 min on 16 vCPUs (AMD EPYC).", "Together these used 10 vCPU-hours."]}}